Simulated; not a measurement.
{"formula": "FeIrCuGa", "space_group": "F-43m", "property": "optical response and colour of a metal", "method": {"name": "r²SCAN", "program": "dft", "known_error": "In our tests on 21 metals, its reflectance near 633 nm missed the measured one by 4 percentage points in the median, but by 19 to 28 in copper, TiN and AuAl₂, and in an earlier test by 38 in VN."}, "notes": ["The spectrum is that of independent particles, without local fields or spin–orbit coupling. The free electrons' damping isn't calculated, but taken as 0.1 eV. The transitions between bands are smeared by 0.1 eV, and their lifetimes, which would smooth peaks and dips, are left out.", "A reflectance is a flat surface's at normal incidence, and the colour is that of its mirror reflection in daylight. They and ε are means over polarisations. The film is free-standing and has that mean ε, and the sunlight is AM1.5G. The sphere is far smaller than the wavelength, and a value for a range is a mean over photon energy. The dip is the lowest clear local minimum from 390 to 750 nm, and its place is only rough.", "r²SCAN puts the filled d bands of Cu too high, so any transitions from them begin too low, in a true metal by some tenths of an eV. These are the figures of the magnetic order that is given, and can change much with that order. The plasma energy and colour can be far off if the moments are false.", "The lowest plasmon is taken as the first energy at which ε₁ rises through zero with an ε₂ under 2, or under 5 if that zero is sharp. The strongest peak of energy loss can lie far higher. Over 8 eV ε₁ often grazes zero, so the plasmon can be many eV wide, and another zero could have counted. Its energy hasn't been tested against measurement.", "The remaining notes are on the crystal's structure and ground state.", "r²SCAN puts the magnetic metals Cr, Fe and Co too low in energy beside many of their compounds, so one that has been made can seem unstable, most of all where that element is among its competing phases.", "r²SCAN can give a metal moments that are too large, or that the real one lacks, and can choose the wrong order."], "structure": {"cell": {"a": 5.943}, "sites": [["Fe", "4a", 0, 0, 0], ["Ir", "4c", 0.25, 0.25, 0.25], ["Cu", "4d", 0.75, 0.75, 0.75], ["Ga", "4b", 0.5, 0.5, 0.5]], "relaxed_in": "r²SCAN", "starting_structure": "a calculated one from the Open Quantum Materials Database"}, "values": {"unscreened_plasma_energy_of_free_electrons_eV": 5.3, "lowest_plasmon_eV": 15.59, "interband_onset_eV": null, "reflectance_percent": {"450 nm": 47, "550 nm": 46, "633 nm": 53, "650 nm": 53}, "permittivity_at_633_nm": {"ε1": -1.1, "ε2": 17}, "dip_in_reflectance": {"wavelength_nm": 490, "reflectance_percent": 34}, "interband_ε2": {"0.5 eV": 28, "0.75 eV": 22, "1 eV": 19, "1.25 eV": 30, "1.5 eV": 20, "2 eV": 17, "3 eV": 17, "5 eV": 7.7}, "plasmonic_quality_−ε1/ε2_at_633_nm": 0.06, "colour_CIELAB": {"L*": 74, "a*": 9, "b*": 2, "C*": 9}, "sunlight_absorbed_by_an_opaque_piece_percent": 44, "daylight_through_a_10_nm_film_percent": 33, "absorption_of_a_small_sphere_in_water_um2_per_um3": {"400 to 700 nm": 14, "700 to 1350 nm": 6.3}, "mean_interband_ε2_from_800_to_2500_nm": 23}, "ground_state": {"method": "r²SCAN", "program": "dft", "energy_above_hull_meV_per_atom": 77, "magnetic_order": "ferromagnetic"}, "notes_on_the_results": {"notes": ["The mean ε₁ first rises through zero at 1.06 eV, but with an ε₂ of 23 that is too damped to count as a plasmon. The lowest zero that is sharp, or has little loss, is the plasmon at 15.59 eV.", "Up to 8 eV, the mean ε₂ of the transitions between bands has local peaks of 31 at 1.2 eV and 18 at 2.9 eV. It is already over 1 at 0.3 eV, the lowest energy that is looked at, so no onset is given. A clear window, in which it stays under 1 just above the plasmon, is looked for only where the plasmon lies under 5 eV.", "Between 0.5 and 5 eV, a small sphere of it in water absorbs with its most prominent peak at 2.36 eV, where its cross-section for each volume is 20 μm² per μm³ and ε is 1.1 + 11i. By 5 eV that cross-section has risen further, to 54. The sphere's plasmon needs ε₁ near −3.5 and a small ε₂."]}, "run_times": {"this_property": ["r²SCAN single point with independent-particle optics (4 atoms, 16×16×16 k-mesh, 64 bands, k·p interpolation between the k-points, spin-polarised): 99 s on 4 vCPUs (AMD EPYC)."]}}